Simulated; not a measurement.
{"title": "Surface group's replacement, on β-Si₃N₄(0001) with 6.0 NH₂ and 6.0 NH per nm²: H₂O replaces a surface NH₂ with OH, releasing NH₃", "sort": "surface group's replacement", "process": "Steps of this sort occur in a surface's treatment before or during atomic layer deposition. These molecules and this surface are one of many combinations that were calculated for comparison, and need not be a working process.", "equation": "NH₂* + H₂O → OH* + NH₃", "notation": "A star marks what is bound to the surface.", "surface": "β-Si₃N₄(0001) with 6.0 NH₂ and 6.0 NH per nm²", "molecules": ["H₂O, water", "NH₃, ammonia"], "series": [{"series": "on several surfaces: H₂O replaces a surface NH₂ with OH, releasing NH₃", "what_changes": "the surface", "here": "β-Si₃N₄(0001) with 6.0 NH₂ and 6.0 NH per nm²"}, {"series": "on β-Si₃N₄(0001) with 6.0 NH₂ and 6.0 NH per nm²: HY replaces a surface NH₂ with Y, releasing NH₃", "what_changes": "the molecule HY", "here": "H₂O"}], "method": {"slab": "The slab was cut from the bulk crystal, with five atomic planes. Its lowest layers are held at the bulk's places, and their cut bonds are capped with H. Its top was annealed with the learned potential PET-MAD-S 1.6, and r²SCAN+rVV10 then chose among several forms. The cell has r²SCAN+rVV10's own lattice constants. The crystal's own narrow channels run straight through the slab, to its held back. For this record DFT relaxed all but the 60 held atoms of the slab's 159 (Si₄₅N₆₉H₄₅), in a periodic cell of 13.16 by 13.16 Å at 120° (1.50 nm²) that is 25 Å high. Any DFT that went into making the slab beforehand, as for its lattice constants, was done in our DFT code, another plane-wave PAW code.", "dft": "Plane-wave PAW DFT in VASP 6.6.1, with a cutoff of 500 eV, the Γ point alone, Gaussian smearing of 0.01 eV and a dipole correction. Each gas is one molecule in a box, at the same cutoff. The PAW datasets are VASP's H_GW, N_GW_new, O_GW_new and Si, whose projectors are applied in real space on slabs. Structures were converged on r²SCAN+rVV10's own forces, to 0.03 eV/Å unless a doubt says otherwise, by our optimiser, in which a learned potential only chooses the next point, or for some of this step's minima by a preconditioned L-BFGS on DFT's forces alone. Each energy is then a single point from a fresh start, with its total moment held at a whole number. Where a closed shell on a slab had orbitals that polarise easily, or a narrow gap, a start with opposed moments was tried too, and a triplet if that won, if the gap was narrow or, in r²SCAN+rVV10, if one atom had filled and empty levels close together. A molecule with a small gap was tried at other total moments. Other methods began from r²SCAN+rVV10's moments, and on a slab kept an open shell's total. The lowest state is given, and that search can miss a lower one. The values in HSE06-D3(BJ), rev-vdW-DF2 and RPBE are such single points on r²SCAN+rVV10's structures, and not those methods' own minima or saddles. RPBE has no dispersion term, so can put a state that dispersion binds, as it does a large adsorbed molecule, far too high. Short launches in RPBE start each run, seed its spins, and print the charges of r²SCAN+rVV10's orbitals, which they then hold still. Their energies and forces, of which VASP can warn, aren't used.", "search": "Paths were searched with the potential PET-MAD (PET-MAD-S 1.6, learned from r²SCAN without spin), with D3(BJ) added. From 1 choice of reacting atoms it relaxed 221 poses with the bonds half made, tried to climb from 32 of them to saddles, and drove the bonds from 20 other starts, and found 50 paths, repeats included. A second learned potential made 145 further searches for saddles and relaxed 200 poses of the adsorbed gas. 3 of the lowest paths were then tried in DFT. The record gives one that runs downhill from the gas if there is one, and otherwise the lowest, preferring those without side reactions. Each saddle has a negative curvature in DFT, and was followed down on both sides. A lower path, or another reaction altogether, may exist. Any barrier between the gas and the path's start wasn't searched for in DFT.", "clusters": "A value “on a cluster” is the slab's in HSE06-D3(BJ), plus the named method's less HSE06-D3(BJ)'s on H10N4OSi, which is cut from each structure around the reacting atoms, with H on its 5 cut bonds. A gas is its own cluster. Those runs are PySCF's, all-electron and scalar-relativistic (X2C), with density fitting and no counterpoise correction. The functionals are in x2c-TZVPPall with added diffuse functions, and the VV10 and rVV10 terms are evaluated on densities that were converged without them. CCSD(T) is on restricted Hartree–Fock orbitals in x2c-TZVPPall, with a frozen core, and without the empty natural orbitals that MP2 and HSE06 hardly fill. MP2 adds those orbitals and the step to x2c-QZVPPall with diffuse functions, without extrapolating. Whatever the cluster leaves out, such as most of a molecule's binding by dispersion, stays the hybrid's. As a test of the cut, the change from r²SCAN+rVV10 to HSE06-D3(BJ) in the reaction energy differs by 0.01 eV between cluster and slab, or 1% of that value. In six other cases, ωB97M-V's values on a cluster lay a mean 0.07 eV (6%) from its values on the whole slab in our DFT code, mostly binding more, and 0.19 eV (25%) for one adsorption.", "zero_point_terms": "They are harmonic, from the vibrations of 11 atoms at and around the reacting bonds, with all the others held. Each is for r²SCAN+rVV10's own states, and needn't suit a method whose value is between others. DFT's are from central differences of 0.03 Å, which soften the turning of an X–H, so that a free H₂'s or HF's reads up to about 200i cm⁻¹. "}, "known_errors": ["This sort of step hasn't been checked against measurements. Where 17 of our saddles' energies from the gas were set against experiments, mostly for small molecules on silicon and metals, r²SCAN+rVV10 was off by 0.38 eV on average (70% of their mean size), and too low in 16. On the same structures the error was 0.30 eV (55%) in rev-vdW-DF2, 0.28 eV (51%) in RPBE. These checks, and any counts of repeated searches, are from calculations in our DFT code, another code. On our DFT code's structures for 81 cases, VASP's barriers and energies differed from that code's by a mean 0.016 eV in r²SCAN+rVV10 (1.4% of their mean size), by 0.009 eV or less in HSE06-D3(BJ) and RPBE (under 1%), and by 0.031 eV in rev-vdW-DF2 (3%). In the 38 quickest of 64 cases that were repeated whole, r²SCAN+rVV10's values differed by a median 0.013 eV (1%). But three of those searches ended with another path or site, and had values up to fourfold, or 1.5 eV, apart.", "In 97 random steps of this kind, searched with one potential, a second search with twice the tries found a path more than 0.1 eV lower, or one with no barrier, in 16, where barriers averaged 0.9 eV. Three slower ones hadn't ended, and neither search can find a mechanism that wasn't among its routes.", "In our DFT code, a finer k-mesh moved barriers and reaction energies by under 0.01 eV on average (under 1%), and by 0.17 eV at most.", "Energies are electronic ones, extrapolated to no smearing, with no zero-point, thermal or entropy terms and no spin–orbit coupling. They hold for this slab and coverage, and the slab's size wasn't varied for this case."], "reacting_bonds": {"site_and_mechanism": "in place of an NH₂ bonded to one Si, with the molecule's hydrogen going straight to the NH₂", "bonds_to_form": ["H161–N134", "Si86–O160"], "bonds_to_break": ["O160–H161"], "bonds_free_to_break_or_stay": ["Si86–N134"]}, "outcome": "Two saddles were found on the path.", "values": [{"quantity": "barrier", "definition": "The energy of saddle 1 less that of the adsorbed complex. It's the path's largest rise from a minimum to a later saddle. The path itself starts 0.12 eV above the latter, and no barrier between those two was calculated.", "eV": {"r²SCAN+rVV10": 1.69, "CCSD(T) on a cluster": null, "HSE06-D3(BJ)": 1.71, "rev-vdW-DF2": 1.58, "RPBE": 1.73, "ωB97M-V on a cluster": null}, "agreement": "The slab's 3 methods with dispersion span 0.13 eV, or 8% of r²SCAN+rVV10's value.", "zero_point_term_to_add_eV": {"r²SCAN+rVV10": 0.0}}, {"quantity": "saddle's energy from the gas", "definition": "The energy of saddle 1 less that of the reactants apart. It's negative where the saddle lies below the gas's level.", "eV": {"r²SCAN+rVV10": 1.11, "CCSD(T) on a cluster": 1.27, "HSE06-D3(BJ)": 1.21, "rev-vdW-DF2": 1.1, "RPBE": 1.64, "ωB97M-V on a cluster": 1.21}, "agreement": "The slab's 3 methods with dispersion agree on the sign, and span 0.11 eV, or 10% of r²SCAN+rVV10's value. RPBE, without dispersion, has the same sign as r²SCAN+rVV10.", "zero_point_term_to_add_eV": {"r²SCAN+rVV10": 0.1}}, {"quantity": "reverse barrier", "definition": "The energy of saddle 1 less that of the path's end. It's the largest such rise on the way back from the path's end.", "eV": {"r²SCAN+rVV10": 2.13, "CCSD(T) on a cluster": 2.16, "HSE06-D3(BJ)": 2.12, "rev-vdW-DF2": 2.0, "RPBE": 2.18, "ωB97M-V on a cluster": 2.11}, "agreement": "The slab's 3 methods with dispersion span 0.13 eV, or 6% of r²SCAN+rVV10's value.", "zero_point_term_to_add_eV": {"r²SCAN+rVV10": -0.02}}, {"quantity": "adsorption energy", "definition": "The energy of the adsorbed complex less that of the reactants apart. It's negative where the gas binds, before it reacts. Places near the reacting sites were searched, and DFT also began from the lowest pose of a separate search over the whole face.", "eV": {"r²SCAN+rVV10": -0.58, "CCSD(T) on a cluster": null, "HSE06-D3(BJ)": -0.5, "rev-vdW-DF2": -0.48, "RPBE": -0.09, "ωB97M-V on a cluster": null}, "agreement": "The slab's 3 methods with dispersion agree on the sign, and span 0.10 eV, or 17% of r²SCAN+rVV10's value. RPBE, without dispersion, has the same sign as r²SCAN+rVV10.", "zero_point_term_to_add_eV": {"r²SCAN+rVV10": 0.1}}, {"quantity": "reaction energy", "definition": "The energy of the products apart less that of the reactants apart. It's negative where the step releases energy. The surface after was relaxed from this path's end, and may not be in its lowest form.", "eV": {"r²SCAN+rVV10": -0.73, "CCSD(T) on a cluster": -0.7, "HSE06-D3(BJ)": -0.67, "rev-vdW-DF2": -0.69, "RPBE": -0.76, "ωB97M-V on a cluster": -0.69}, "agreement": "The slab's 3 methods with dispersion agree on the sign, and span 0.06 eV, or 8% of r²SCAN+rVV10's value. RPBE, without dispersion, has the same sign as r²SCAN+rVV10.", "zero_point_term_to_add_eV": {"r²SCAN+rVV10": 0.03}}, {"quantity": "reaction energy before anything leaves", "definition": "The energy of the path's end less that of the reactants apart.", "eV": {"r²SCAN+rVV10": -1.01, "CCSD(T) on a cluster": -0.9, "HSE06-D3(BJ)": -0.91, "rev-vdW-DF2": -0.9, "RPBE": -0.54, "ωB97M-V on a cluster": -0.9}, "agreement": "The slab's 3 methods with dispersion agree on the sign, and span 0.11 eV, or 11% of r²SCAN+rVV10's value. RPBE, without dispersion, has the same sign as r²SCAN+rVV10.", "zero_point_term_to_add_eV": {"r²SCAN+rVV10": 0.13}}, {"quantity": "desorption energy of what leaves", "definition": "The energy of the products apart less that of the path's end. It includes the surface's relaxation afterwards, and no barrier to it was searched for.", "eV": {"r²SCAN+rVV10": 0.28, "CCSD(T) on a cluster": 0.2, "HSE06-D3(BJ)": 0.24, "rev-vdW-DF2": 0.21, "RPBE": -0.21, "ωB97M-V on a cluster": 0.21}, "agreement": "The slab's 3 methods with dispersion agree on the sign, and span 0.07 eV, or 25% of r²SCAN+rVV10's value. RPBE, without dispersion, has the opposite sign to r²SCAN+rVV10.", "zero_point_term_to_add_eV": {"r²SCAN+rVV10": -0.09}}], "rate_constants": {"about": "log₁₀ of rates in s⁻¹ over one saddle at one site, by harmonic transition-state theory. Each takes its method's energies, and r²SCAN+rVV10's quantum vibrations of the atoms that the zero-point terms cover, with those under 50 cm⁻¹ raised to that. The spread is that of the methods with dispersion. It isn't the whole error, since tunnelling, other paths, anharmonic motion and the other atoms' entropy are left out. None is given where a barrier is too low for the theory, or from a molecule that the method binds by under 3kT. They haven't been checked against measurements, and aren't rates of growth or etching.", "tables": [{"of": "From the gas over saddle 1. It's for a free site and an ideal gas at 1 Torr, and holds while adsorbed molecules mostly desorb again. None is given where they would mostly fill the site.", "rates": [{"celsius": 100, "log10_per_second": {"r²SCAN+rVV10": -14.3, "CCSD(T) on a cluster": -16.4, "HSE06-D3(BJ)": -15.5, "rev-vdW-DF2": -14.1, "RPBE": -21.4, "ωB97M-V on a cluster": -15.6}, "spread_in_decades": 2.3}, {"celsius": 200, "log10_per_second": {"r²SCAN+rVV10": -10.9, "CCSD(T) on a cluster": -12.6, "HSE06-D3(BJ)": -11.9, "rev-vdW-DF2": -10.8, "RPBE": -16.6, "ωB97M-V on a cluster": -12.0}, "spread_in_decades": 1.8}, {"celsius": 300, "log10_per_second": {"r²SCAN+rVV10": -8.7, "CCSD(T) on a cluster": -10.1, "HSE06-D3(BJ)": -9.5, "rev-vdW-DF2": -8.6, "RPBE": -13.4, "ωB97M-V on a cluster": -9.6}, "spread_in_decades": 1.5}, {"celsius": 400, "log10_per_second": {"r²SCAN+rVV10": -7.2, "CCSD(T) on a cluster": -8.3, "HSE06-D3(BJ)": -7.9, "rev-vdW-DF2": -7.1, "RPBE": -11.1, "ωB97M-V on a cluster": -7.9}, "spread_in_decades": 1.2}]}, {"of": "From the adsorbed complex over saddle 1. The molecule can desorb instead, so this doesn't rank gases by how readily they react.", "rates": [{"celsius": 100, "log10_per_second": {"r²SCAN+rVV10": -10.5, "HSE06-D3(BJ)": -10.8, "rev-vdW-DF2": -9.0, "RPBE": null}, "spread_in_decades": 1.8}, {"celsius": 200, "log10_per_second": {"r²SCAN+rVV10": -5.7, "HSE06-D3(BJ)": -5.9, "rev-vdW-DF2": -4.5, "RPBE": null}, "spread_in_decades": 1.4}, {"celsius": 300, "log10_per_second": {"r²SCAN+rVV10": -2.6, "HSE06-D3(BJ)": -2.7, "rev-vdW-DF2": -1.6, "RPBE": null}, "spread_in_decades": 1.1}, {"celsius": 400, "log10_per_second": {"r²SCAN+rVV10": -0.4, "HSE06-D3(BJ)": -0.5, "rev-vdW-DF2": 0.4, "RPBE": null}, "spread_in_decades": 0.9}]}, {"of": "Backwards from the path's end over saddle 1. The molecule can desorb instead, so this doesn't rank gases by how readily they react.", "rates": [{"celsius": 100, "log10_per_second": {"r²SCAN+rVV10": -16.1, "CCSD(T) on a cluster": -16.6, "HSE06-D3(BJ)": -16.0, "rev-vdW-DF2": -14.3, "RPBE": null, "ωB97M-V on a cluster": -15.8}, "spread_in_decades": 2.3}, {"celsius": 200, "log10_per_second": {"r²SCAN+rVV10": -10.1, "CCSD(T) on a cluster": null, "HSE06-D3(BJ)": -10.0, "rev-vdW-DF2": null, "RPBE": null, "ωB97M-V on a cluster": null}}, {"celsius": 300, "log10_per_second": {"r²SCAN+rVV10": -6.1, "CCSD(T) on a cluster": null, "HSE06-D3(BJ)": -6.1, "rev-vdW-DF2": null, "RPBE": null, "ωB97M-V on a cluster": null}}, {"celsius": 400, "log10_per_second": {"r²SCAN+rVV10": -3.4, "CCSD(T) on a cluster": null, "HSE06-D3(BJ)": null, "rev-vdW-DF2": null, "RPBE": null, "ωB97M-V on a cluster": null}}]}]}, "notes": ["A separate search over sites and conformers found no product of this equation alone that lies more than 0.05 eV below this path's.", "CCSD(T) on a cluster gave no energy for the adsorbed complex. That calculation wasn't run.", "ωB97M-V on a cluster gave no energy for the adsorbed complex. That calculation wasn't run.", "HSE06-D3(BJ)'s exact exchange is on VASP's coarser grid (PRECFOCK = Fast). "], "states": {"about": "All of these are r²SCAN+rVV10's, unless a key names another method. An atom's number is its place in the cell, and a bonded neighbour is any atom within about 1.3 times the sum of the covalent radii, which at a saddle can be a mere contact. Energies count from the surface before the step, with any arriving gas far away. An imaginary wavenumber is from DFT's curvature along a direction that the optimiser's model gave, so its size is roughly a lower limit. Stiff vibrations are the harmonic ones above 1300 cm⁻¹, of the atoms around the reacting bonds alone. A slab's gap and edges are those of the whole thin slab at its k-points, surface states and underside included, so they aren't the material's own. Where a molecule has no bound empty level, its LUMO is a state of its box. The dipole is the whole cell's, and is positive where its positive end is on top. Bader's charges are from VASP's smooth valence density, in basins that critic2 found, and in tests lay up to 0.23 e from those of our DFT code (about 6% of Si's, and 10% of H's). ", "in_order": [{"state": "the surface before the step", "is": "a minimum", "lengths_Å": {"Si86–N134": 1.73}, "stiff_vibrations_per_cm": [1526, 3390, 3502, 3603], "bonded_neighbours_Å": {"Si86": "N97 1.71, N95 1.73, N134 1.73, N80 1.73", "N134": "H140 1.01, H137 1.01, Si86 1.73"}, "bader_charges_e": {"Si86": 3.1, "N134": -1.67}, "gap_eV": {"r²SCAN+rVV10": 3.7, "HSE06-D3(BJ)": 4.14}, "band_edges_from_the_vacuum_eV": {"r²SCAN+rVV10": {"highest_filled": -4.24, "lowest_empty": -0.54}, "HSE06-D3(BJ)": {"highest_filled": -4.86, "lowest_empty": -0.72}}, "dipole_e_Å": 0.75}, {"state": "the arriving gas", "is": "a molecule of H₂O", "lengths_Å": {"O160–H161": 0.96}, "stiff_vibrations_per_cm": [1629, 3778, 3882], "bonded_neighbours_Å": {"O160": "H161 0.96, H162 0.96", "H161": "O160 0.96"}, "bader_charges_e": {"O160": -1.25, "H161": 0.62}, "homo_lumo_gap_eV": {"r²SCAN+rVV10": 7.19, "HSE06-D3(BJ)": 7.95}}, {"state": "the adsorbed complex", "is": "a minimum off the path, the lowest that was found with the gas whole, which may lie at another site", "energy_eV": -0.58, "lengths_Å": {"O160–H161": 0.98, "H162–N152": 1.89, "H161–N144": 1.95}, "stiff_vibrations_per_cm": [1526, 1687, 3374, 3429, 3504, 3507, 3608], "bonded_neighbours_Å": {"N144": "H145 1.02, H150 1.02, Si90 1.75", "N152": "H155 1.02, H158 1.02, Si92 1.75", "O160": "H161 0.98, H162 0.98", "H161": "O160 0.98", "H162": "O160 0.98"}, "bader_charges_e": {"N144": -1.63, "N152": -1.61, "O160": -1.34, "H161": 0.64, "H162": 0.64, "sum over the atoms from the gas": -0.07}, "gap_eV": {"r²SCAN+rVV10": 3.88, "HSE06-D3(BJ)": 4.36}, "dipole_e_Å": 0.44}, {"state": "the path's start", "is": "a minimum", "energy_eV": -0.45, "lengths_Å": {"H161–N134": 1.76, "Si86–O160": 3.47, "O160–H161": 1.0, "Si86–N134": 1.75}}, {"state": "saddle 1", "is": "a saddle", "energy_eV": 1.11, "lengths_Å": {"H161–N134": 1.03, "Si86–O160": 2.21, "O160–H161": 1.78, "Si86–N134": 1.84}, "angles_deg": {"O160–H161–N134": 117, "Si86–N134–H161": 101, "H161–O160–Si86": 69, "N134–Si86–O160": 73}, "imaginary_wavenumber_per_cm": 247, "stiff_vibrations_per_cm": [1559, 1613, 2983, 3216, 3389, 3498, 3765], "bonded_neighbours_Å": {"Si86": "N97 1.69, N95 1.71, N134 1.84, N80 1.84, O160 2.21", "N134": "H137 1.02, H161 1.03, H140 1.04, Si86 1.84", "O160": "H162 0.96, Si86 2.21", "H161": "N134 1.03"}, "bader_charges_e": {"Si86": 3.09, "N134": -1.61, "O160": -1.36, "H161": 0.54}, "gap_eV": {"r²SCAN+rVV10": 3.74, "HSE06-D3(BJ)": 4.28}, "dipole_e_Å": 0.51}, {"state": "intermediate 1", "is": "a minimum", "energy_eV": 0.99, "lengths_Å": {"H161–N134": 1.01, "Si86–O160": 1.85, "O160–H161": 2.19, "Si86–N134": 1.88}}, {"state": "intermediate 2", "is": "a minimum", "energy_eV": 0.89, "lengths_Å": {"H161–N134": 1.02, "Si86–O160": 1.8, "O160–H161": 2.53, "Si86–N134": 2.02}}, {"state": "saddle 2", "is": "a saddle", "energy_eV": 0.96, "lengths_Å": {"H161–N134": 1.02, "Si86–O160": 1.73, "O160–H161": 2.77, "Si86–N134": 2.41}, "angles_deg": {"O160–H161–N134": 63, "Si86–N134–H161": 109, "H161–O160–Si86": 77, "N134–Si86–O160": 72}, "stiff_vibrations_per_cm": [1642, 1677, 3382, 3502, 3541, 3542, 3840], "bonded_neighbours_Å": {"Si86": "N97 1.72, N95 1.74, N80 1.80, O160 1.73", "N134": "H140 1.01, H161 1.02, H137 1.02", "O160": "H162 0.96, Si86 1.73", "H161": "N134 1.02"}, "bader_charges_e": {"Si86": 3.09, "N134": -1.29, "O160": -1.42, "H161": 0.42}, "gap_eV": {"r²SCAN+rVV10": 3.59, "HSE06-D3(BJ)": 4.08}, "dipole_e_Å": 0.75}, {"state": "the path's end", "is": "a minimum", "energy_eV": -1.01, "lengths_Å": {"H161–N134": 1.02, "Si86–O160": 1.62, "O160–H161": 3.13, "Si86–N134": 4.05}, "stiff_vibrations_per_cm": [1648, 1700, 3179, 3264, 3347, 3400, 3534], "bonded_neighbours_Å": {"Si86": "O160 1.62, N97 1.70, N95 1.73, N80 1.74", "N134": "H161 1.02, H137 1.02, H140 1.03", "O160": "H162 0.99, Si86 1.62", "H161": "N134 1.02"}, "bader_charges_e": {"Si86": 3.13, "N134": -1.36, "O160": -1.53, "H161": 0.42}, "gap_eV": {"r²SCAN+rVV10": 3.66, "HSE06-D3(BJ)": 4.09}, "dipole_e_Å": 0.77}, {"state": "the surface after the step", "is": "a minimum", "lengths_Å": {"Si86–O160": 1.64}, "stiff_vibrations_per_cm": [3387, 3427], "bonded_neighbours_Å": {"Si86": "O160 1.64, N97 1.71, N95 1.72, N80 1.74", "O160": "H162 0.98, Si86 1.64"}, "bader_charges_e": {"Si86": 3.13, "O160": -1.5}, "gap_eV": {"r²SCAN+rVV10": 3.92, "HSE06-D3(BJ)": 4.4}, "band_edges_from_the_vacuum_eV": {"r²SCAN+rVV10": {"highest_filled": -4.5, "lowest_empty": -0.58}, "HSE06-D3(BJ)": {"highest_filled": -5.09, "lowest_empty": -0.69}}, "dipole_e_Å": 0.54}, {"state": "the leaving gas", "is": "a molecule of NH₃", "lengths_Å": {"H161–N134": 1.01}, "stiff_vibrations_per_cm": [1662, 1663, 3447, 3570, 3570], "bonded_neighbours_Å": {"N134": "H137 1.01, H161 1.01, H140 1.01", "H161": "N134 1.01"}, "bader_charges_e": {"N134": -1.22, "H161": 0.41}, "homo_lumo_gap_eV": {"r²SCAN+rVV10": 6.21, "HSE06-D3(BJ)": 6.75}}]}, "structures": {"about": "Positions in Å of the reacting groups and the atoms that hold them, with the vacuum along +z. The slab is periodic in its plane, so two bonded atoms may be printed a cell apart. The minima and saddles are r²SCAN+rVV10's.", "the path's start": "N80 1.96 8.98 11.55; Si86 1.53 9.82 13.01; N95 2.19 11.39 13.17; N97 -0.16 9.98 12.94; N134 1.89 8.98 14.50; H137 2.81 9.15 14.90; H140 1.77 7.97 14.40; O160 0.01 10.15 16.11; H161 0.74 9.67 15.63; H162 0.19 10.03 17.05", "saddle 1": "N80 1.95 9.00 11.62; Si86 1.48 9.86 13.18; N95 2.21 11.41 13.17; N97 -0.19 9.93 12.92; N134 2.41 8.72 14.30; H137 3.41 8.84 14.13; H140 2.15 7.74 14.06; O160 0.70 10.17 15.22; H161 2.06 9.03 15.22; H162 1.22 10.80 15.73", "saddle 2": "N80 1.93 8.97 11.65; Si86 1.47 9.77 13.20; N95 2.23 11.34 13.21; N97 -0.18 10.10 12.83; N134 3.24 8.61 14.36; H137 3.98 8.17 13.83; H140 2.74 7.89 14.87; O160 0.92 9.41 14.80; H161 3.68 9.25 15.02; H162 1.59 9.45 15.49", "the path's end": "N80 1.96 8.99 11.56; Si86 1.52 9.80 13.04; N95 2.19 11.39 13.15; N97 -0.16 10.02 12.94; N134 4.09 7.76 15.42; H137 5.03 8.12 15.24; H140 4.12 6.76 15.17; O160 1.82 8.99 14.42; H161 3.92 7.82 16.42; H162 2.68 8.62 14.71"}, "run_times": ["search for the step's paths with the learned potential PET-MAD and D3(BJ) (162 atoms): 5,649 s on 16 vCPUs (AMD EPYC).", "first guesses at the step's saddles with the learned potential PET-MAD and D3(BJ) (162 atoms): 789 s on 16 vCPUs (AMD EPYC).", "searches for saddles and their ends with a learned potential, and not DFT, 3 runs (162 atoms): 31 to 68 s each on one shared H100.", "relaxations with a learned potential, and not DFT, 2 runs (158 to 162 atoms): 28 to 39 s each on one shared H100.", "checks of the proposed structures with the learned potential PET-MAD and D3(BJ), 2 runs (162 atoms): 50 to 183 s each on 8 vCPUs (AMD EPYC).", "search for the lowest product with the learned potential PET-MAD and D3(BJ) (162 atoms): 322 s on 16 vCPUs (Intel Xeon).", "single points of a molecule or a capped cluster in HSE06-D3(BJ), ωB97M-V, r²SCAN+rVV10, in a triple-zeta basis, in PySCF, 7 runs (3 to 16 atoms): 10 to 190 s each on 8 vCPUs (AMD EPYC, Intel Xeon).", "CCSD(T) of a molecule or a capped cluster in a triple-zeta basis, with MP2 in a quadruple-zeta one, in PySCF, 7 runs (3 to 16 atoms): 9 to 264 s each on 8 vCPUs (AMD EPYC, Intel Xeon)."]}